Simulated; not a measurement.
{"reaction": "[Co(C₃H₄N₂)(H₂O)₅]²⁺ + C₃H₄N₂ ⇌ [Co(C₃H₄N₂)₂(H₂O)₄]²⁺ + H₂O", "what": "Binding of C₃H₄N₂, to give Co(II) with 2 × pyrazole, at a net charge of +2", "ligand": {"name": "pyrazole", "as_a_neutral_molecule": "C₃H₄N₂", "SMILES_without_its_movable_protons,_and_with_its_donors_numbered": "c1cc[n-:1][n:2]1"}, "about": "An equilibrium in water at 25 °C and infinite dilution, of the sort that decides what wet etches, cleans and polishes dissolve and keep in solution. A complex here has one central atom, and is given in its lowest form found, with whatever number of bound waters that has. Ions and ligands are crossed to fill series, so many of these species would really precipitate, polymerise or react further, or form too slowly to be seen, and none of that is considered.", "series": ["Binding of C₃H₄N₂, to give M(II) with 2 × pyrazole, at a net charge of +2", "Binding of L, with a charge of 0, to give Co(II) with 2 × L, at a net charge of +2", "Binding of C₃H₄N₂, to give Co(II) with n × pyrazole, at a net charge of +2"], "method": {"solvent": "There are two models of the water, both inside a continuum. The fuller one gives each solute 12 explicit outer waters, beyond any that are bound to its centre. The other has no outer waters. The continuum has no hydrogen bonds, and hydrates small or highly charged ions too weakly, so without outer waters a reaction that neutralises charge is often too favourable by many powers of ten.", "structures": "The learned potential OrbMol-v2, with a cheap continuum and corrections from DFT, searched the number of bound waters, the donors, the protons' places, the shape and the conformation. The lowest forms were then relaxed in B3LYP-D4 by PySCF, in C-PCM water with SMD's radii, with def2-SVP on H to F, def2-TZVP on heavier atoms (less the main groups' f functions), and diffuse functions on N, chalcogens and halogens. They were ranked by their free energy in ωB97M-V, the main method, less 8 kJ/mol for each bound water, which is our estimate of its gain from outer waters. The lowest was given outer waters, as were any close second and any likely form with one or two more bound waters, which may last only among outer ones. The lowest of those was then taken, by that method and the potential's vibrations, or by DFT's own where those were in doubt. It's used in every method. The model with no outer waters uses the form from which that cluster was begun, which needn't be its own lowest. Except under its clusters, a species is described below as it is with no outer waters.", "outer_waters": "The learned potential searched about 250 arrangements of the outer waters on that form, and B3LYP-D4 relaxed the whole of the likeliest cluster in which the solute keeps its protons and ligands. Its vibrations are from one-sided differences of DFT's forces, less the potential's estimate of their anharmonic error. A solute X has the chemical potential of X(H₂O)₁₂, less that of (H₂O)₁₂ at a twelfth of the liquid's concentration. One minimum so stands for the liquid's many arrangements. Bound waters may come off as it relaxes, which leaves more than 12 outer ones, and those further ones are subtracted at water's own chemical potential. The solute's conformation isn't searched again among the waters, so it may keep an inner hydrogen bond that they would really open. A free ligand, or an ion with only water's ligands, usually has the mean of two or three independent searches. Any CCSD(T) value with outer waters is ωB97M-V's, plus what CCSD(T) changes in the reaction without them, in which each proton is for this counted as H₃O⁺ less H₂O. There is none if a species has another form among the waters.", "free_energies": "All methods share the terms for nuclear motion: a rigid rotor with B3LYP-D4's unscaled harmonic vibrations, from differences of its forces, with Grimme's free-rotor entropy for modes under about 100 cm⁻¹. Small imaginary wavenumbers, which waters' nearly free turns often give, count as real. The terms include the spin's multiplicity and the symmetry number, which for a complex and its clusters is that of its donors on the nearest ideal polyhedron, halved if it's chiral and its ligand isn't. A linear complex has the whole molecule's, if that is larger. Other forms, conformers and orbital degeneracy aren't counted. Solutes are at 1 mol/L, and water is the pure liquid.", "energies": "Final energies are single points by PySCF, in the def2-TZVPD basis with density fitting, in SMD's continuum of water at 25 °C, with SMD18's radii for Br and I and at least 2 Å for each metal. Elements past Kr have def2's scalar-relativistic core potentials, and there is no other relativity, no spin–orbit coupling and no counterpoise correction. The second continuum is C-PCM, with 1.2 times the van der Waals radii (1.32 Å for H, and at least 2.4 Å for metals) and no surface tensions. The values in a vacuum are on the same structures. There most ions with two or more negative charges don't bind their last electrons, which only the basis holds in. Open shells are unrestricted. Several fillings of the centre's open shell were tried where its levels lie close.", "water": "With outer waters, a water molecule's chemical potential is the step from (H₂O)₁₂ to (H₂O)₁₃, by the means of about 16 searches of each. Without them, it's that of one molecule in the continuum, at 55.34 mol/L.", "properties": "Charges, spins and Wiberg's bond orders are of ωB97M-V's orbitals in SMD, in intrinsic atomic orbitals that are built on the free atoms' Hartree–Fock orbitals. The frontier levels are that calculation's too, where the lowest empty one is often a diffuse state, and the dipole is about the centre of mass.", "tests": "Of 464 species that were searched again with twice the starts, 13 came out over 14 kJ/mol lower with outer waters, which is 2.5 powers of ten in a constant, and 13 as much higher. The largest fall was 25 kJ/mol. Of 925 searches of outer waters on ions that had several, 1 ended over 25 kJ/mol above their middle one, or the lower of two. Such a stray is left out, but wouldn't be noticed in a complex with a ligand, which nearly always has only one. In 189 reactions with no outer waters, ωB97M-V/def2-QZVPPD was 2.9 kJ/mol from the main method on average (4.2% of their free energies' mean size). In 189 reactions with no outer waters, ωB97M-V by Psi4 was 0.9 kJ/mol from the main method on average (1.3% of their free energies' mean size).", "runs": "The runs below include those on rival forms, whose warnings needn't apply to the forms that are used."}, "results": [{"model": "with 12 outer waters", "equation": "[Co(C₃H₄N₂)(H₂O)₅]²⁺ + C₃H₄N₂ ⇌ [Co(C₃H₄N₂)₂(H₂O)₄]²⁺ + H₂O", "known_error": "Against 553 binding constants that were measured, or follow from measured constants, ωB97M-V's values with 12 outer waters were 2.5 powers of ten off on average (50% of their mean size), with a mean error of +1.8. The other methods' average misses were: PBE0-D3(BJ) 3.3, r²SCAN-D4 2.9, CCSD(T) 2.5 (on 131). Between like-charged cases that differ only in the ion or the ligand, the 2741 changes were off by 67% of their measured mean size, and 92% of the 1754 of a power of ten or more had the right sign. Within one oxidation state, the 2708 changes were off by 67% of their measured mean size, and 92% of the 1736 of a power of ten or more had the right sign. The check of ωB97M-V, whose marks were 2 powers of ten, 50% and 85%, was missed. For the 270 with a ligand that we class, like this one, as binding by one donor, the mean error was +0.3, with a standard deviation of 1.9. For the 78 with this case's charges, the mean error was +2.4, with a standard deviation of 1.8. For the 52 with this ion, the mean error was +2.8, with a standard deviation of 2.4. Too few have this ligand to give an error for those.", "scatter": "Independent searches of one solute's outer waters scatter by about 6 kJ/mol, which here is a standard deviation of about 1.5 in the value.", "log₁₀ K of binding": {"ωB97M-V": 4.3, "PBE0-D3(BJ)": 3.9, "r²SCAN-D4": 4.3}, "agreement": "The 3 methods agree in sign, and span 0.4, or 9% of ωB97M-V's value. They share the structures and the model of the water, whose errors aren't in that spread."}, {"model": "with no outer waters", "equation": "[Co(C₃H₄N₂)(H₂O)₅]²⁺ + C₃H₄N₂ ⇌ [Co(C₃H₄N₂)₂(H₂O)₄]²⁺ + H₂O", "known_error": "Against 553 binding constants that were measured, or follow from measured constants, ωB97M-V's values with no outer waters were 9.3 powers of ten off on average (185% of their mean size), with a mean error of +9.3. The other methods' average misses were: PBE0-D3(BJ) 10.0, r²SCAN-D4 10.1, LC-ωPBE-D3(BJ) 10.4, CCSD(T) 9.1 (on 188). Between like-charged cases that differ only in the ion or the ligand, the 2741 changes were off by 121% of their measured mean size, and 93% of the 1754 of a power of ten or more had the right sign. Within one oxidation state, the 2708 changes were off by 120% of their measured mean size, and 93% of the 1736 of a power of ten or more had the right sign. The check of ωB97M-V, whose marks were 2 powers of ten, 50% and 85%, was missed. For the 270 with a ligand that we class, like this one, as binding by one donor, the mean error was +6.9, with a standard deviation of 5.1. For the 78 with this case's charges, the mean error was +4.3, with a standard deviation of 3.5. For the 52 with this ion, the mean error was +7.8, with a standard deviation of 5.1. Too few have this ligand to give an error for those.", "log₁₀ K of binding": {"ωB97M-V": 1.5, "PBE0-D3(BJ)": 2.0, "r²SCAN-D4": 1.7, "LC-ωPBE-D3(BJ)": 2.5}, "agreement": "The 4 methods agree in sign, and span 1.0, or 67% of ωB97M-V's value. They share the structures and the model of the water, whose errors aren't in that spread.", "in_another_continuum": {"ωB97M-V in C-PCM": 3.2}}], "free_energy's_parts_kJ_per_mol": {"ωB97M-V energy in a vacuum": -101.2, "ωB97M-V SMD solvation": 71.7, "B3LYP-D4 nuclear motion, with spin and symmetry": 21.0, "total with no outer waters": -8.5, "ωB97M-V change to the model with outer waters": -15.9, "total with 12 outer waters": -24.4}, "species": [{"species": "[Co(C₃H₄N₂)(H₂O)₅]²⁺", "spin": "quartet", "spins_tried": ["quartet"], "ωB97M-V_⟨S²⟩": 3.755, "coordination_number": 6, "shape": "octahedral", "opposite_each_other": ["H₂O and H₂O", "H₂O and H₂O", "H₂O and ring N of C₃H₄N₂"], "bonds_to_the_centre": [{"donor": "ring N of C₃H₄N₂", "B3LYP-D4_lengths_Å": [2.073], "ωB97M-V_bond_orders": [0.23]}, {"donor": "H₂O", "B3LYP-D4_lengths_Å": [2.123, 2.124, 2.14, 2.143, 2.161], "ωB97M-V_bond_orders": [0.16, 0.16, 0.15, 0.15, 0.14]}], "ωB97M-V_charges_e": {"Co": 1.42, "C₃H₄N₂": 0.12, "H₂O, on average": 0.09}, "ωB97M-V_spin_on_the_centre": 2.79, "the_ligands'_movable_protons_are_on": {"ring N": 1}, "most_positive_proton": {"on": "O", "ωB97M-V_charge_e": 0.435, "B3LYP-D4_bond_length_Å": 0.971}, "ωB97M-V_levels_eV": {"highest filled": -9.788, "lowest empty": 0.371}, "ωB97M-V_dipole_D": 12.61, "ωB97M-V_SMD_solvation_energy_kJ_per_mol": -862.3, "B3LYP-D4_zero_point_energy_kJ_per_mol": 512.5, "symmetry_number": 4, "searched": {"relaxations by the learned potential": 704, "constitutions ranked by DFT": 29, "forms that DFT began to relax": 19}, "other_forms": [{"form": "[Co(C₃H₄N₂)(H₂O)₄]²⁺", "spin": "quartet", "shape": "trigonal bipyramidal", "donors": {"ring N of C₃H₄N₂": 1, "H₂O": 4}, "the_ligands'_movable_protons_are_on": {"ring N": 1}, "free_energy_above_it_with_no_outer_waters_kJ_per_mol": {"ωB97M-V": 26.8, "PBE0-D3(BJ)": 22.0, "r²SCAN-D4": 27.0, "LC-ωPBE-D3(BJ)": 20.5}}], "its_clusters_with_outer_waters": [{"hydrogen_bonds_given_to_the_outer_waters": 11, "hydrogen_bonds_taken_from_them": 3, "ωB97M-V_charge_on_them_e": 0.54, "B3LYP-D4_bonds_to_the_centre_Å": {"ring N of C₃H₄N₂": [2.097], "H₂O": [2.119, 2.145, 2.149, 2.167, 2.189]}, "ωB97M-V_chemical_potential_less_that_with_no_outer_waters_kJ_per_mol": -17.1}]}, {"species": "C₃H₄N₂", "spin": "singlet", "the_ligands'_movable_protons_are_on": {"ring N": 1}, "most_positive_proton": {"on": "N", "ωB97M-V_charge_e": 0.366, "B3LYP-D4_bond_length_Å": 1.018}, "ωB97M-V_most_negative_donor's_charge_e": -0.34, "ωB97M-V_levels_eV": {"highest filled": -9.419, "lowest empty": 1.356}, "ωB97M-V_dipole_D": 3.29, "ωB97M-V_SMD_solvation_energy_kJ_per_mol": -28.4, "B3LYP-D4_zero_point_energy_kJ_per_mol": 186.8, "symmetry_number": 1, "searched": {"relaxations by the learned potential": 132, "constitutions ranked by DFT": 1, "forms that DFT began to relax": 1}, "its_clusters_with_outer_waters": [{"hydrogen_bonds_given_to_the_outer_waters": 1, "hydrogen_bonds_taken_from_them": 2, "ωB97M-V_charge_on_them_e": -0.06, "ωB97M-V_chemical_potential_less_that_with_no_outer_waters_kJ_per_mol": 16.0}, {"hydrogen_bonds_given_to_the_outer_waters": 1, "hydrogen_bonds_taken_from_them": 2, "ωB97M-V_charge_on_them_e": -0.07, "ωB97M-V_chemical_potential_less_that_with_no_outer_waters_kJ_per_mol": 16.1}, {"hydrogen_bonds_given_to_the_outer_waters": 1, "hydrogen_bonds_taken_from_them": 2, "ωB97M-V_charge_on_them_e": -0.06, "ωB97M-V_chemical_potential_less_that_with_no_outer_waters_kJ_per_mol": 13.5}]}, {"species": "[Co(C₃H₄N₂)₂(H₂O)₄]²⁺", "spin": "quartet", "spins_tried": ["quartet"], "ωB97M-V_⟨S²⟩": 3.755, "coordination_number": 6, "shape": "octahedral", "opposite_each_other": ["H₂O and H₂O", "H₂O and ring N of C₃H₄N₂", "H₂O and ring N of C₃H₄N₂"], "bonds_to_the_centre": [{"donor": "ring N of C₃H₄N₂", "B3LYP-D4_lengths_Å": [2.079, 2.081], "ωB97M-V_bond_orders": [0.23, 0.22]}, {"donor": "H₂O", "B3LYP-D4_lengths_Å": [2.129, 2.159, 2.18, 2.186], "ωB97M-V_bond_orders": [0.15, 0.14, 0.14, 0.13]}], "ωB97M-V_charges_e": {"Co": 1.4, "C₃H₄N₂, on average": 0.12, "H₂O, on average": 0.09}, "ωB97M-V_spin_on_the_centre": 2.78, "the_ligands'_movable_protons_are_on": {"ring N": 2}, "most_positive_proton": {"on": "O", "ωB97M-V_charge_e": 0.434, "B3LYP-D4_bond_length_Å": 0.971}, "ωB97M-V_levels_eV": {"highest filled": -9.665, "lowest empty": 0.416}, "ωB97M-V_dipole_D": 13.63, "ωB97M-V_SMD_solvation_energy_kJ_per_mol": -788.2, "B3LYP-D4_zero_point_energy_kJ_per_mol": 640.9, "symmetry_number": 2, "searched": {"relaxations by the learned potential": 220, "constitutions ranked by DFT": 9, "forms that DFT began to relax": 9}, "B3LYP-D4_harmonic_wavenumbers_cm⁻¹": "34 37 45 49 64 79 97 106 111 121 138 139 154 161 166 169 184 201 208 216 227 261 289 298 321 362 384 389 402 520 533 547 551 607 611 645 650 697 702 782 782 890 893 922 923 934 936 958 959 1050 1054 1066 1068 1137 1140 1200 1202 1286 1288 1396 1398 1441 1442 1514 1515 1563 1564 1576 1577 1578 1583 3259 3260 3268 3269 3280 3281 3565 3570 3749 3750 3751 3753 3827 3828 3828 3830", "B3LYP-D4_atoms_Å": "Co 0.000 0.000 0.000; C -0.643 -2.102 -3.596; C 0.477 -1.410 -4.043; C 0.846 -0.587 -2.963; N 0.009 -0.767 -1.934; N -0.883 -1.687 -2.336; H -1.279 -2.845 -4.073; H 0.958 -1.490 -5.015; H 1.671 0.118 -2.878; C 2.021 -2.724 2.513; C 1.998 -3.548 1.392; C 1.314 -2.806 0.413; N 0.947 -1.615 0.904; N 1.386 -1.584 2.174; H 2.434 -2.863 3.510; H 2.418 -4.547 1.298; H 1.076 -3.070 -0.615; O -0.141 0.866 1.996; O -1.921 -1.005 0.275; O -1.069 1.724 -0.738; O 1.801 1.113 -0.225; H -1.446 2.308 -0.060; H -2.014 -1.502 1.104; H 0.070 1.811 2.060; H -1.624 -1.971 -1.695; H 1.197 -0.761 2.744; H 2.275 1.310 0.599; H -2.705 -0.433 0.226; H 1.710 1.965 -0.683; H -1.003 0.763 2.430; H -1.796 1.540 -1.355", "its_clusters_with_outer_waters": [{"hydrogen_bonds_given_to_the_outer_waters": 8, "hydrogen_bonds_taken_from_them": 1, "ωB97M-V_charge_on_them_e": 0.48, "B3LYP-D4_bonds_to_the_centre_Å": {"ring N of C₃H₄N₂": [2.101, 2.108], "H₂O": [2.136, 2.138, 2.154, 2.174]}, "ωB97M-V_chemical_potential_less_that_with_no_outer_waters_kJ_per_mol": -26.8}], "the_first_cluster's_B3LYP-D4_atoms_Å": "Co 0.000 0.000 0.000; C -0.237 -2.117 -3.651; C 0.573 -1.103 -4.152; C 0.806 -0.254 -3.052; N 0.182 -0.719 -1.965; N -0.438 -1.847 -2.346; H -0.676 -2.996 -4.119; H 0.944 -0.995 -5.168; H 1.387 0.664 -2.996; C 2.450 -2.314 2.546; C 2.796 -3.010 1.391; C 2.010 -2.431 0.375; N 1.247 -1.456 0.878; N 1.525 -1.402 2.189; H 2.789 -2.401 3.576; H 3.512 -3.823 1.299; H 1.964 -2.668 -0.686; O -0.245 0.763 1.999; O -1.658 -1.337 0.186; O -1.236 1.615 -0.767; O 1.671 1.307 -0.247; H -1.999 1.780 -0.160; H -1.825 -1.695 1.090; H 0.123 1.657 2.205; H -1.010 -2.345 -1.664; H 1.052 -0.689 2.747; H 2.465 1.074 0.301; H -2.530 -1.044 -0.172; H 1.491 2.237 -0.040; H -1.134 0.714 2.420; H -1.658 1.341 -1.621; O 0.095 3.936 -1.538; H -0.411 3.141 -1.244; H -0.572 4.629 -1.657; O 4.424 3.358 0.082; H 4.685 3.244 -0.844; H 4.344 2.445 0.438; O -3.883 -4.284 2.997; H -4.777 -3.977 3.219; H -3.997 -4.795 2.180; O 1.883 4.412 0.510; H 2.777 4.084 0.252; H 1.297 4.327 -0.280; O 2.942 1.507 3.683; H 2.502 0.773 4.139; H 2.209 2.099 3.383; O -2.741 0.375 3.069; H -2.627 -0.608 3.054; H -2.931 0.619 3.988; O 3.874 0.860 1.234; H 3.588 1.002 2.175; H 4.277 -0.021 1.198; O -2.645 0.826 -2.971; H -2.205 0.185 -3.550; H -3.231 0.294 -2.385; O -3.475 1.739 0.823; H -3.299 1.307 1.694; H -4.008 2.527 1.008; O -2.110 -2.236 2.720; H -1.301 -2.497 3.188; H -2.747 -2.988 2.828; O 0.958 3.103 2.648; H 0.503 3.737 3.222; H 1.291 3.623 1.863; O -3.986 -0.335 -0.865; H -4.014 0.446 -0.260; H -4.846 -0.776 -0.786"}], "run_times": ["a search by a learned potential (OrbMol-v2, with a cheap continuum), with single points by B3LYP-D4 in C-PCM water in PySCF, 4 runs (3 to 28 atoms): 18 to 1,100 s each on 8 vCPUs (AMD EPYC).", "relaxation of the likeliest forms by B3LYP-D4 in C-PCM water, in PySCF, 4 runs (25 to 31 atoms): 310 to 3,575 s each on 16 vCPUs (AMD EPYC, Intel Xeon).", "a search by a learned potential (OrbMol-v2, with a cheap continuum), with single points and forces by B3LYP-D4 in C-PCM water in PySCF, 2 runs (28 atoms): 829 to 868 s each on 8 vCPUs (AMD EPYC, Intel Xeon).", "relaxation of the likeliest forms by B3LYP-D4 in C-PCM water, in PySCF (22 atoms): 384 s on 8 vCPUs (Intel Xeon).", "relaxation of the likeliest forms by B3LYP-D4 in C-PCM water, in PySCF, 2 runs (3 to 9 atoms): 17 to 26 s each on 4 vCPUs (AMD EPYC).", "vibrations by B3LYP-D4 in C-PCM water, in PySCF, 2 runs (3 to 9 atoms): 5 to 80 s each on 4 vCPUs (AMD EPYC, Intel Xeon).", "def2-TZVPD single points in PySCF, in four functionals in SMD water, and in ωB97M-V also in C-PCM and a vacuum, 7 runs (3 to 25 atoms): 11 to 1,721 s each on 4 vCPUs (AMD EPYC, Intel Xeon).", "vibrations by B3LYP-D4 in C-PCM water, in PySCF, 2 runs (22 to 25 atoms): 744 to 878 s each on 16 vCPUs (AMD EPYC).", "a search of outer waters by a learned potential (OrbMol-v2, with a cheap continuum), 5 runs (45 to 67 atoms): 779 to 1,760 s each on 32 vCPUs (AMD EPYC).", "relaxation with outer waters by B3LYP-D4 in C-PCM water, in PySCF, 2 runs (61 to 67 atoms): 1,368 to 1,918 s each on 32 vCPUs (AMD EPYC).", "vibrations with outer waters by B3LYP-D4 in C-PCM water, in PySCF, 14 runs (45 to 67 atoms): 1,292 to 4,032 s each on 32 vCPUs (AMD EPYC, Intel Xeon).", "def2-TZVPD single points in PySCF, in three functionals in SMD water, 2 runs (61 to 67 atoms): 1,398 to 1,480 s each on 32 vCPUs (AMD EPYC).", "relaxation with outer waters by B3LYP-D4 in C-PCM water, in PySCF, 3 runs (45 atoms): 387 to 581 s each on 16 vCPUs (AMD EPYC).", "def2-TZVPD single points in PySCF, in three functionals in SMD water, 3 runs (45 atoms): 629 to 768 s each on 16 vCPUs (AMD EPYC).", "a search by a learned potential (OrbMol-v2, with a cheap continuum), with single points and forces by B3LYP-D4 in C-PCM water in PySCF (31 atoms): 1,074 s on 16 vCPUs (AMD EPYC).", "def2-TZVPD single points in PySCF, in four functionals in SMD water, and in ωB97M-V also in C-PCM and a vacuum, 4 runs (28 to 31 atoms): 1,068 to 1,446 s each on 8 vCPUs (AMD EPYC, Intel Xeon).", "vibrations by B3LYP-D4 in C-PCM water, in PySCF (31 atoms): 1,619 s on 32 vCPUs (AMD EPYC)."]}